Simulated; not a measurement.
{"formula": "Sc4IrAl12", "space_group": "Im-3m", "property": "relaxed structure and formation energy", "method": {"name": "r²SCAN", "program": "dft", "known_error": "On alloys and other crystals with few anions or none in our tests, it missed measured formation enthalpies by 0.05 eV per atom and volumes by 1.5% on average. Its competing phases and elements may have used any of our builds. Put on one zero, their energies agreed within 0.13 meV per atom in nine of ten, but about one magnetic run in fifty ended in another state."}, "notes": ["A learned potential took the relaxation's first steps, and DFT finished it. No distortion of lower symmetry was looked for, except any that an order of spins or orbitals brings, so the crystal may be unstable against one.", "The values with spin–orbit coupling rest on a further run, with no atom moved. All the others leave it out.", "The hull is built from a list of measured and predicted phases of these elements, in the same method. Most of those were relaxed by a learned potential and then loosely by DFT, which in a few left the potential's cell as it was.", "In our tests the cohesive energies of 22 transition metals missed by 0.4 eV per atom on average, and a compound carries its elements' errors in proportion.", "The states at the Fermi level are averaged over about 0.1 eV.", "A label such as Al1 counts that element's sites, in the structure's order.", "The formation energy is relative to hcp Sc (ferromagnetic in r²SCAN, unlike the real metal; the moments lower that metal by about 40 meV per Sc atom), fcc Ir and fcc Al.", "Our list of phases has no other structure of this formula, so none was compared."], "values": {"formation_energy_eV_per_atom": -0.546, "energy_above_hull_meV_per_atom": 58, "cohesive_energy_eV_per_atom": 4.45, "band_gap_eV": 0.0, "states_at_fermi_level_per_eV_per_atom": 0.31, "unenhanced_sommerfeld_coefficient_mJ_per_K2_per_mol_of_atoms": 0.73, "density_g_per_cm3": 3.94, "volume_Å3_per_atom": 17.24, "magnetic_order": "none", "formation_energy_with_spin_orbit_eV_per_atom": -0.543, "band_gap_with_spin_orbit_eV": 0.0, "states_at_fermi_level_with_spin_orbit_per_eV_per_atom": 0.31, "dimensions_of_bonding": 3, "is_polar": false, "nearest_neighbours_Å": {"Ir–Al": 2.41, "Al–Al": 2.74, "Sc–Al": 2.96}, "neighbours": {"Sc": "12 Al (6 at 2.96 and 6 at 2.98 Å) [cuboctahedron]", "Ir": "6 Al at 2.41 Å [octahedron]", "Al1": "8 Al (4 at 2.74 and 4 at 2.96 Å) and 4 Sc at 2.96 Å [cuboctahedron]", "Al2": "1 Ir at 2.41 Å, 4 Al at 2.74 Å and 4 Sc at 2.98 Å"}, "shortest_distances_of_other_pairs_Å": {"Sc–Ir": 3.62}, "lowest_mixture_of_other_formulas": [{"formula": "ScAl3", "space_group": "Pm-3m", "share_of_atoms": 0.549, "formation_energy_eV_per_atom": -0.481, "structure_is_from": "the Materials Project"}, {"formula": "Sc2Ir3Al9", "space_group": "Cmcm", "share_of_atoms": 0.275, "formation_energy_eV_per_atom": -0.897, "structure_is_by_analogy": true}, {"formula": "ScAl2", "space_group": "Fd-3m", "share_of_atoms": 0.176, "formation_energy_eV_per_atom": -0.53, "structure_is_from": "the Materials Project"}], "energy_above_that_mixture_meV_per_atom": 58}, "structure": {"cell": {"a": 8.369}, "sites": [["Sc", "8c", 0.25, 0.25, 0.25], ["Ir", "2a", 0, 0, 0], ["Al", "12d", 0.25, 0, 0.5], ["Al", "12e", 0.2883, 0, 0]], "relaxed_in": "r²SCAN", "before_relaxation": {"source": "a calculated one from the Alexandria database", "space_group": "Im-3m", "cell": {"a": 8.41}, "sites": [["Sc", "8c", 0.25, 0.25, 0.25], ["Ir", "2a", 0, 0, 0], ["Al", "12d", 0.25, 0, 0.5], ["Al", "12e", 0.2889, 0, 0]]}}, "notes_on_the_results": {"notes": ["No moments survive from a start with parallel spins."]}, "run_times": {"relaxation_and_ground_state": ["The learned potential PET-MAD, first guess at the structure, which DFT may not use (17 atoms): 12 s on 4 vCPUs (AMD EPYC).", "r²SCAN single point, 4 runs (17 atoms): from 6 s (5×5×5 k-mesh, light settings) to 12 s (32 k-points, spin-polarised) on 4 vCPUs (AMD EPYC), summing to 38 s.", "r²SCAN relaxation (17 atoms, 5×5×5 k-mesh, 4 steps): 5 s on 16 vCPUs (AMD EPYC).", "r²SCAN single point with band energies (17 atoms, 6×6×6 k-mesh, bands at 47 k-points): 6 s on 16 vCPUs (AMD EPYC).", "r²SCAN single point with density of states (17 atoms, 4×4×4 k-mesh, 8×8×8 k-mesh for the density of states): 11 s on 4 vCPUs (AMD EPYC).", "r²SCAN+SOC single point with density of states (17 atoms, 4×4×4 k-mesh, 8×8×8 k-mesh for the density of states): 10 s on 16 vCPUs (AMD EPYC).", "Together these used 9.7 vCPU-minutes."]}}